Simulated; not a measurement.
{"formula": "La3Rh9GeB2", "space_group": "P-3m1", "property": "electric field gradients and quadrupole couplings", "method": {"name": "r²SCAN", "program": "dft", "known_error": "In our tests on 74 crystals, 83 quadrupole couplings of various elements lay typically 10% from the measured ones, and within 25% four times in five, though small ones can be far off."}, "notes": ["The gradients are for atoms at rest. Vzz is the tensor's principal value of largest size. A coupling is the size of eQVzz/h, for the isotope's tabulated quadrupole moment Q (Stone, IAEA, INDC(NDS)-0833, 2021). A site's number counts its element's sites in the structure's order."], "caution": "Some of these results are doubtful; see the notes after them.", "structure": {"cell": {"a": 6.152, "c": 7.614}, "sites": [["La", "1a", 0, 0, 0], ["La", "2d", "1/3", "2/3", 0.3356], ["Rh", "3e", 0.5, 0, 0], ["Rh", "6i", 0.1783, 0.8217, 0.6872], ["Ge", "1b", 0, 0, 0.5], ["B", "2d", "1/3", "2/3", 0.8548]], "relaxed_in": "r²SCAN", "starting_structure": "a calculated one from the Alexandria database"}, "values": {"sites": {"La1": {"Vzz_1e21_V_per_m2": -1.72, "asymmetry": 0.0, "isotope": "139La", "quadrupole_coupling_size_MHz": 8.59, "highest_NQR_line_MHz": 1.84}, "La2": {"Vzz_1e21_V_per_m2": null}, "Rh1": {"Vzz_1e21_V_per_m2": -4.04, "asymmetry": 0.07}, "Rh2": {"Vzz_1e21_V_per_m2": -3.46, "asymmetry": 0.05}, "Ge": {"Vzz_1e21_V_per_m2": -1.13, "asymmetry": 0.0, "isotope": "73Ge", "quadrupole_coupling_size_MHz": 5.36, "highest_NQR_line_MHz": 0.894}, "B": {"Vzz_1e21_V_per_m2": 0.01}}}, "ground_state": {"method": "r²SCAN", "program": "dft", "energy_above_hull_meV_per_atom": 54, "magnetic_order": "none"}, "notes_on_the_results": {"notes": ["In 10²¹ V/m², Vzz comes out as +0.77 (asymmetry 0.00) at La2. That isn't given as a value, since it changes much with the k-points.", "By Löwdin's projections, B's p orbital along the axis of Vzz holds 0.84 electrons, and the two across it 0.84 each on average. These counts move charge from anions to cations, so they compare only between sites with like neighbours, and to about 0.03 electron. In our tests an imbalance of under 0.2 electron followed the gradient poorly.", "At La1, Rh1, Rh2 and Ge, a coarser mesh of k-points may change the gradient by up to a quarter, or by 0.04 × 10²¹ V/m² where it is small.", "At B the asymmetry comes out as 0.00, with Vzz along c, and 11B's coupling and highest NQR line as 0.0074 and 0.0037 MHz. Only Vzz is given as a value, and it shows only that the gradient is near zero, since in a metal so small a one may be mostly the k-mesh's noise."]}, "run_times": {"this_property": ["r²SCAN single point with electric field gradients, 2 runs (15 atoms): 19 s (448 k-points) and 30 s (972 k-points) on 16 vCPUs (Intel Xeon).", "r²SCAN single point (15 atoms, 448 k-points): 23 s on 16 vCPUs (Intel Xeon).", "Together these used 19 vCPU-minutes."]}}